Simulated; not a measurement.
{"formula": "Co2FeSi", "space_group": "Fm-3m", "property": "core-level shift in X-ray photoemission", "of": {"line": "Co 2p", "reference": "CoTe₂, in space group 164"}, "method": {"name": "r²SCAN without spin–orbit coupling, with a core electron lifted to the Fermi level on one atom in a supercell of 32 atoms, and the valence electrons relaxed (ΔSCF). Our own script subtracts the reference crystal's result", "program": "VASP 6.6.1", "known_error": "Our only tests on magnets were ten lines of Fe, Co, Ni, NiO, Co₃Sn₂S₂, CuBi₂O₄ and VN (to which r²SCAN gives moments), of which divalent Cu's lay 1.5 eV below the measured one, and the others from 0.7 below to 0.4 above, while in ionic oxides without moments most lines were about 1 eV too high."}, "notes": ["A positive shift is a higher binding energy than the reference's. The initial-state part is from the level's depth in the ground state, and the screening part is positive where the hole is screened less well than in the reference. Satellites, vibrations and surfaces are left out.", "The level's depth is from the crystal's own cell, and the screening part from two runs of the supercell with the same settings, with the hole and without. There the hole's atom is a species of its own, and the others may have softer PAW files.", "The reference was calculated at its structure as relaxed in r²SCAN+rVV10.", "The remaining notes are on the crystal's structure and ground state.", "r²SCAN can give a metal moments that are too large, or that the real one lacks, and can choose the wrong order."], "caution": "Some of these results are doubtful; see the notes after them.", "structure": {"cell": {"a": 5.6}, "sites": [["Co", "8c", 0.25, 0.25, 0.25], ["Fe", "4a", 0, 0, 0], ["Si", "4b", 0.5, 0.5, 0.5]], "relaxed_in": "r²SCAN", "starting_structure": "a calculated one from the Materials Project"}, "values": {"binding_energy_from_the_fermi_level_eV": 779.03, "binding_energy_shift_eV": 0.97, "initial_state_part_eV": 1.05, "screening_part_eV": -0.08, "counted_from": "the Fermi level", "reference_counted_from": "the Fermi level"}, "ground_state": {"method": "r²SCAN", "program": "our DFT code", "energy_above_hull_meV_per_atom": 0, "magnetic_order": "ferromagnetic"}, "notes_on_the_results": {"notes": ["The spins were started in the crystal's ferromagnetic order. The reference, CoTe₂, is calculated with no moments allowed, so any shift includes what the moments themselves do. The calculated moment on Co, if it is real, would split the line into a multiplet. That is left out, since the level is averaged over both spins, so a spectrum's tallest peak may lie elsewhere. The hole changes its atom's valence moment from 1.6 to 0.4 μB. A real line then has satellites, and this is the energy of its best screened part."]}, "run_times": {"this_property": ["VASP, r²SCAN ground state with its core levels, 2 runs: 1.8 min (4 atoms, 17×17×17 k-mesh, spin-polarised) and 1.9 min (3 atoms, 3,600 k-points) on 16 vCPUs (AMD EPYC).", "VASP, r²SCAN ΔSCF core-level binding energy from a ground state and a core-hole run, 2 runs: 6.2 min (32 atoms, 4×4×4 k-mesh, spin-polarised) and 18 min (54 atoms, 25 k-points) on 16 vCPUs (AMD EPYC).", "Together these used 7.5 vCPU-hours.", "Its runs, timed or not, include those on its reference."]}}